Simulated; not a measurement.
{"formula": "MgGa2SiN4", "space_group": "I-42m", "property": "second-order optical susceptibility", "method": {"name": "r²SCAN perturbation theory to third order, for the electrons at low frequency with the ions held", "program": "The DFT code, with our own scripts for the figures over directions", "known_error": "In our tests on 17 crystals with gaps over 1.5 eV in r²SCAN, a main entry was typically 15% from the one measured with infrared light and at worst 3 times it, in NaNO₂, and small entries were far rougher."}, "notes": ["The response has local fields but no excitons, and keeps r²SCAN's own gap, which is about 3.3 eV on its k-mesh, though a mesh can miss the band edges.", "d is half of χ⁽²⁾, in Voigt's notation with x, y and z along a, b and c. Symmetry, and Kleinman's at low frequency, gives the entries that aren't listed, and all change sign in the inverted crystal.", "A powder's d is Kurtz and Perry's root mean square over orientations, which ignores phase matching. The largest d is a size, without its sign.", "Miller's ratio is the powder's d over the cube of the mean linear susceptibility.", "The remaining notes are on the crystal's structure and ground state.", "The gap in r²SCAN is typically 20 to 30% too narrow, by our tests."], "values": {"powder_d_pm_per_V": 2.86, "largest_d_with_pump_and_harmonic_polarised_alike_pm_per_V": 3.91, "light_polarised_for_that_d": "at θ = 55° from z and φ = 45° from x", "d_pm_per_V": {"d14": -3.39}, "refractive_indices_for_light_polarised": {"across c": 2.181, "along c": 2.198}, "miller_ratio_pm_per_V": 0.053}, "structure": {"cell": {"a": 4.538, "c": 8.505}, "sites": [["Mg", "2a", 0, 0, 0], ["Ga", "4d", 0, 0.5, 0.25], ["Si", "2b", 0, 0, 0.5], ["N", "8i", 0.2211, 0.2211, 0.3793]], "relaxed_in": "r²SCAN", "starting_structure": "a calculated one from the Alexandria database"}, "ground_state": {"method": "r²SCAN", "program": "dft", "energy_above_hull_meV_per_atom": 29, "magnetic_order": "none"}, "run_times": {"this_property": ["r²SCAN DFPT Raman tensors and χ⁽²⁾ with their ground state (8 atoms, 4×4×4 k-mesh, 6×6×6 k-mesh for the density and further k-points of its own for the field's response): 68 s on 16 vCPUs (AMD EPYC)."]}}